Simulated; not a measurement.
{"material": "amorphous Co₆₅Nb₂₀Si₁₅", "nominal_atomic_percent": {"Co": 65.0, "Nb": 20.0, "Si": 15.0}, "how_its_cells_were_made": "The learned potential PET-OMat-S 1.0 cooled 4 melts of about 100 atoms (starting temperature 2000 to 2200 K) at 22 to 69 K/ps, with its pressure corrected to DFT's, to 45% of their starting temperature, and then to 300 K in a few ps. VASP, in r²SCAN at one k-point, with collinear spin from a ferromagnetic start, then relaxed each glass's atoms and volume at 0 K. So fast a quench leaves more disorder than a real glass has, and the composition may really crystallise or unmix.", "cell": "Number 1 of 4. One cell's values scatter about the glass's.", "atoms_in_the_cell": {"Co": 64, "Nb": 20, "Si": 15}, "structure": {"method": "A learned potential's quench, relaxed in r²SCAN by VASP.", "cubic_cell_side_angstrom": 10.662, "positions_angstrom": {"Co": [[9.35, 5.77, 4.56], [3.81, 10.16, 6.75], [9.35, 6.77, 2.42], [7.3, 7.88, 1.07], [9.21, 2.15, 9.09], [5.35, 8.02, 10.2], [2.94, 4.36, 1.17], [3.11, 3.67, 3.9], [2.61, 6.19, 4.94], [6.0, 10.27, 0.78], [3.08, 7.93, 0.67], [6.86, 6.76, 5.81], [1.13, 7.39, 8.28], [8.99, 0.23, 7.67], [2.52, 4.0, 6.44], [10.35, 1.19, 5.92], [8.47, 2.67, 6.97], [7.06, 1.65, 1.85], [4.48, 1.84, 7.75], [6.55, 4.25, 1.74], [9.49, 1.81, 0.8], [9.97, 6.1, 8.99], [0.75, 1.41, 9.48], [0.22, 10.18, 3.82], [10.63, 1.96, 3.49], [5.02, 1.65, 10.25], [0.69, 5.65, 6.29], [1.52, 2.4, 5.11], [6.17, 2.84, 6.21], [8.34, 2.05, 4.62], [1.34, 5.04, 8.54], [7.61, 4.41, 5.17], [9.21, 5.04, 6.9], [8.55, 4.34, 8.94], [9.73, 8.58, 8.34], [0.39, 5.42, 1.9], [8.5, 8.2, 4.43], [7.33, 1.02, 9.96], [1.91, 8.23, 6.23], [7.84, 6.87, 8.16], [8.7, 5.45, 0.62], [4.77, 6.92, 3.87], [8.42, 10.2, 0.88], [0.93, 4.59, 4.02], [7.16, 9.77, 2.85], [4.19, 7.71, 6.03], [6.59, 2.87, 8.7], [4.71, 4.19, 8.08], [1.23, 6.5, 10.6], [0.98, 8.32, 1.83], [4.78, 10.53, 2.97], [6.27, 0.96, 4.34], [10.24, 9.33, 5.95], [2.41, 1.05, 3.14], [5.01, 6.29, 1.28], [1.22, 9.16, 10.12], [5.27, 6.52, 7.97], [2.54, 1.84, 0.55], [2.15, 1.6, 7.2], [4.87, 3.88, 10.64], [1.83, 10.65, 5.41], [7.86, 8.91, 6.74], [5.14, 10.32, 9.03], [0.26, 3.09, 7.55]], "Nb": [[9.7, 7.88, 0.09], [7.04, 6.27, 3.17], [9.01, 3.82, 2.63], [2.67, 3.18, 9.16], [4.47, 2.22, 2.13], [6.57, 5.65, 10.08], [4.07, 1.61, 5.17], [0.07, 3.94, 10.56], [5.93, 9.07, 4.84], [4.82, 5.01, 5.57], [2.94, 9.09, 3.82], [0.96, 10.15, 7.74], [0.65, 0.26, 1.38], [6.51, 0.51, 7.03], [3.5, 10.24, 0.84], [7.44, 9.25, 9.39], [2.64, 6.44, 2.51], [0.44, 7.51, 4.22], [3.34, 8.52, 8.69], [3.55, 5.95, 9.87]], "Si": [[10.0, 3.53, 5.28], [5.72, 8.64, 7.46], [6.46, 3.16, 3.73], [4.69, 4.79, 2.84], [6.86, 4.85, 7.36], [8.91, 0.77, 2.79], [9.5, 7.25, 6.47], [8.37, 10.49, 5.16], [3.01, 6.14, 7.28], [9.79, 10.49, 9.81], [1.4, 3.04, 2.19], [9.42, 8.99, 2.48], [5.14, 8.4, 2.11], [2.99, 0.54, 9.13], [7.78, 3.24, 0.17]]}}, "density": {"method": "The volume that VASP's r²SCAN gave after the learned potential's quench.", "known_error": "Against 31 measured amorphous metals it was 3% high on average, and its root-mean-square error in a change was 9%.", "g_per_cm3": 8.29}}